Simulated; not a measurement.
{"formula": "BiScO3", "space_group": "C2/c", "property": "point defect", "of": {"defect": "Bi vacancy"}, "method": {"name": "HSE06 supercell at one k-point, with the atoms held where r²SCAN left them after a search in PBEsol, and corrected for its size", "program": "VASP 6.6.1, with our DFT code for the band gap and the permittivities, and pydefect 0.10.1 for the correction", "known_error": "This sort of defect wasn't checked systematically, but donors' levels deeper than 0.1 eV were 0.3 eV from measured ones on average, and anion vacancies' 0.5 eV."}, "notes": ["Only the nearest neighbours are listed, so longer bonds may be left out.", "The remaining notes are on the crystal's structure and ground state.", "With spin–orbit coupling a gap in r²SCAN is usually too narrow, so it needn't be nearer the real one than the gap without."], "caution": "Some of these results are doubtful; see the notes after them.", "values": {"stable_charges": null, "transition_levels": null}, "structure": {"cell": {"a": 9.889, "b": 5.834, "c": 10.063, "beta": 108.47}, "sites": [["Bi", "8f", 0.1354, 0.1826, 0.6337], ["Sc", "4c", 0.25, 0.25, 0], ["Sc", "4e", 0, 0.2479, 0.25], ["O", "8f", 0.0809, 0.182, 0.082], ["O", "8f", 0.1474, 0.0317, 0.8344], ["O", "8f", 0.1602, 0.4642, 0.3673]], "relaxed_in": "r²SCAN", "starting_structure": "a calculated one from the Materials Project"}, "ground_state": {"method": "r²SCAN", "program": "our DFT code", "energy_above_hull_meV_per_atom": 25, "magnetic_order": "none"}, "notes_on_the_results": {"notes": ["Charges from +3 to −3 were calculated, in a supercell of 60 atoms whose images lie 9.9 Å apart. There, at one mean-value k-point, away from Γ, VASP relaxed 42 defect structures with PBEsol, and then, with r²SCAN, the best at each charge that the defect held. A relaxation stops, often at its first step in the second functional, once it is predicted to gain under 4 meV more in the first or 8 meV in the second, and that gain is counted. One that runs out of steps may have up to 50 meV left. The size correction (after Kumagai and Oba) uses a static permittivity of 22 to 55 by axis. Of two sites it is on the one that is lowest at a charge of −3, by 0.00 eV in PBEsol. Its other charges were started only there, and on another site its levels may differ.", "The defect's levels aren't settled, since at a charge of +1 the whole cell rearranged. Started from the same rearrangement, the perfect supercell gains nothing that matters in PBEsol, so the rearrangement is the defect's own, and reaches too far for this cell. The study goes on without counting those runs of the defect, so none of the numbers below is settled.", "VASP then ran HSE06 on seven of the defect's structures and on the perfect cell, with the atoms held. Those are the states that were stable in r²SCAN or might become so, and the hybrid hasn't tested any other charge. The valence-band top is the perfect cell's highest level, moved by r²SCAN's step from its k-point to the true top, and the gap of 3.9 eV is HSE06's by our DFT code. These values leave out spin–orbit coupling, which narrows the ground state's gap by 0.28 eV.", "As the Fermi level rises through the gap, the defect's charge goes from +3 to +2, then −1, then −3. (+3/+2) lies 0.44 eV above the valence-band top and 3.45 eV below the conduction-band bottom. (+2/−1) lies 1.06 eV above the valence-band top and 2.83 eV below the conduction-band bottom. It takes more than one electron at once (negative U), and there the charge +1 lies 0.08 eV higher and 0 lies 0.42 eV higher. (−1/−3) isn't settled: at a charge of −2, the search for a trapped hole found only one that has at most a quarter of its orbital on any one atom, and whose depth this method can't give. Such a carrier can still be a small polaron that one atom shares with its neighbours. By r²SCAN or r²SCAN+rVV10, with the self-interaction taken out, most that we examined had over two thirds of their orbital on seven atoms. Whatever that state's energy, the charges −1 and −3 cross 1.06 eV above the valence-band top and 2.83 eV below the conduction-band bottom. The charge of −1 may not be stable at all, since the state at a charge of −2 may lie lower.", "Counting from the valence-band top, the study from r²SCAN's energies, in the same gap, has (+3/+2) at 0.38 eV; (+2/−1) at 0.89 eV; (−1/−3) unsettled at 1.07 eV.", "At a charge of −3, its 4 nearest O (at first 2.17 to 2.52 Å away) move by 0.1 to 0.6 Å outwards. At a charge of −1, its 4 nearest O (at first 2.17 to 2.52 Å away) move by 0.2 to 0.6 Å outwards. At a charge of +2, with one unpaired electron and 92% of the atoms' spin on two O, one O atom nearby moves 1.0 Å, and then has 2 Bi at 2.13 to 2.50 Å and 1 Sc at 2.22 Å, while 6 other O atoms move 0.5 to 1.0 Å, and two O have formed a bond of 1.35 Å. At a charge of +3, one O atom nearby moves 2.6 Å, into the empty site, and then has 2 O at 1.47 Å.", "At a charge of +1, HSE06 leaves a force of 1.6 eV/Å, net of any in the perfect cell, on an atom of a localised state that misses being stable by 0.08 eV, so that state might gain up to some tenths of an eV by relaxing.", "At a charge of +1 at least one starting structure didn't settle, or rearranged the whole cell, and is left out. At a charge of −1 or above, the vacancy's holes can bond the anions around it in many ways. So further starting structures brought those anions together, or moved one towards the empty site. The most promising new structures, if any, were also relaxed in r²SCAN, and count where it finds them clearly lower. A still lower one isn't ruled out.", "These further numbers aren't settled. Another state at a charge of +1 isn't counted, since the whole cell rearranged. If it is counted, then by HSE06's own states, at +3, +2, +1, 0, −1 and −3, the uncounted state at a charge of +1 misses being stable by 0.24 eV.", "The remaining notes are on the crystal's structure and ground state.", "The crystal's relaxation began in space group Cc with 20 atoms in the primitive cell, and ended within 0.03 Å of the higher symmetry of space group C2/c.", "Without spin–orbit coupling, a wide gap in r²SCAN of an oxide of Bi is typically within about 10% of the measured edge of absorption."]}, "run_times": {"this_property": ["Our DFT code, r²SCAN single point (20 atoms, 32 k-points): 11 s on 4 vCPUs (AMD EPYC).", "Our DFT code, r²SCAN single point (20 atoms, 192 k-points): 18 s on 16 vCPUs (AMD EPYC).", "Our DFT code, HSE06 single point with band energies (20 atoms, 24 k-points, bands at 1 k-point): 76 s on 16 vCPUs (AMD EPYC).", "Our DFT code, r²SCAN single point with band energies (20 atoms, 64 k-points, bands at 4 k-points): 17 s on 4 vCPUs (AMD EPYC).", "Our DFT code, r²SCAN DFPT Γ-point phonons, permittivity and Born charges with their ground state (20 atoms, 32 k-points, further k-points of its own for the field's response): 2.5 min on 4 vCPUs (AMD EPYC 9R45).", "Our DFT code, r²SCAN DFPT Γ-point phonons with their ground state (20 atoms, 147 k-points): 7 s on one H100 GPU.", "pydefect, finite-size charge corrections, 65 runs: 2 to 5 s each on 4 vCPUs, summing to 2.7 min.", "Its runs, timed or not, include those on the perfect crystal, and the semilocal search for the defect's structures."]}}